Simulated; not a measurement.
{"formula": "Rb2PuBr4Cl2", "space_group": "C2/m", "property": "orbital make-up of the electronic states", "method": {"name": "r²SCAN+U (U = 1 eV on Pu), with Löwdin's projections of the states", "program": "dft", "known_error": "We haven't tested it with a U on an f shell, and without a U another choice of orbitals often changes a share by 10 to 60% of itself, and typically moves a centre by 0.1 eV, or by 0.3 for an early metal's d and 0.7 for a metal's p."}, "notes": ["The DFT code projects the states on free atoms' orbitals, made orthogonal by Löwdin's method, and our own script averages over energy, so counts and shares are approximate.", "A shell's centre is the mean energy of the middle 80% of its filled states, over all its element's atoms, and its marks are the means around their 10% and 90% points. Its count includes its share of the bonds, so a formally empty shell has one too.", "Energies are from the valence-band top, and states are counted down to −12 eV, or −17 for Rb 4p, Pu 6d, Br 4p and Cl 3p. A shell may have gaps between its marks, so its centre is a mean and needn't be a level. Weight in a distant band can pull a mark far out, and the centre too.", "The U lowers the filled states of the shell that it acts on and raises the empty ones, so these figures depend on its size.", "In reality the 5f states of Pu are much changed by spin–orbit coupling and by correlation, which are left out, so their figures are only a rough guide.", "The shares of the highest filled and the lowest empty state are means over any states that are degenerate with them. Those within 0.3 eV can differ, since a flatter band nearby can outweigh that state.", "The rest of the states lies in shells that aren't named, such as most elements' outer s, or in no orbital, as between the atoms. Most metals' empty p shells aren't projected on, so their neighbours' counts and shares take in part of that weight.", "The d shell of Pu is wide enough to take in part of the neighbours' states, so its weight in the filled states can be too high.", "These states are calculated without spin–orbit coupling, which would split Br 4p and Rb 4p.", "The remaining notes are on the crystal's structure and ground state.", "r²SCAN+U can choose the wrong magnetic order, or give one to a crystal that really has none."], "caution": "The crystal's structure or ground state is in some doubt; see the notes after the results.", "structure": {"cell": {"a": 12.759, "b": 7.656, "c": 6.44, "beta": 97.14}, "sites": [["Rb", "4i", 0.3387, 0, 0.7206], ["Pu", "2a", 0, 0, 0], ["Br", "8j", 0.0979, 0.2555, 0.7886], ["Cl", "4i", 0.1558, 0, 0.2978]], "relaxed_in": "r²SCAN+U (U = 1 eV on Pu)", "starting_structure": "a calculated one from the Alexandria database"}, "values": {"filled_shells": {"Rb 4p": {"electrons_per_atom": 6.0, "centre_eV": -9.21, "lower_mark_eV": -9.2, "upper_mark_eV": -9.2}, "Pu 6d": {"electrons_per_atom": 2.3, "centre_eV": null, "lower_mark_eV": null, "upper_mark_eV": -1.3}, "Pu 5f": {"electrons_per_atom": 4.9, "centre_eV": -1.55, "lower_mark_eV": -2.2, "upper_mark_eV": -0.3}, "Br 4p": {"electrons_per_atom": 5.4, "centre_eV": -1.04, "lower_mark_eV": -2.2, "upper_mark_eV": -0.2}, "Cl 3p": {"electrons_per_atom": 5.4, "centre_eV": -1.58, "lower_mark_eV": -2.7, "upper_mark_eV": -0.4}}, "shares_within_0.3_eV_of_the_valence_band_top_percent": {"Br 4p": 73, "Pu 5f": 13, "Cl 3p": 13, "the rest": 1}, "shares_within_0.3_eV_of_the_conduction_band_bottom_percent": {"Pu 5f": 83, "Br 4p": 11, "Cl 3p": 5, "the rest": 2}, "shares_of_the_highest_filled_state_percent": {"Br 4p": 50, "Pu 5f": 33, "Cl 3p": 16, "the rest": 1}, "shares_of_the_lowest_empty_state_percent": {"Pu 5f": 91, "Br 4p": 5, "Cl 3p": 3, "the rest": 1}}, "ground_state": {"method": "r²SCAN+U", "program": "dft", "energy_above_hull_meV_per_atom": 8, "magnetic_order": "antiferromagnetic"}, "notes_on_the_results": {"notes": ["Part of Pu 6d lies far down, among the s bands, which pull its lower mark down to −13.6 eV, and can pull its centre too, which comes out at −4.21 eV, so neither is given as a value.", "The highest energy at which Rb 4p holds most of the states is −9.14 eV, and the next band begins 6.15 eV above that.", "The remaining notes are on the crystal's structure and ground state.", "The ground state's moments on plutonium are the spins alone, without the orbital moments that spin–orbit coupling brings. The real moments on plutonium, and their order, may be quite different, or they may vanish.", "The electrons with a U may settle in several states, and this is the lowest that a search found in this cell."]}, "run_times": {"this_property": ["r²SCAN+U single point with density of states (18 atoms, 48 k-points, 360-point k-mesh for the density of states, spin-polarised): 10 min on 16 vCPUs (Intel Xeon)."]}}